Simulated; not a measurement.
{"formula": "AgCd2InS4", "space_group": "I-42m", "property": "point defect", "of": {"defect": "Mg on In's site"}, "method": {"name": "r²SCAN+rVV10 supercell at one k-point, searched from several starting structures in PBEsol, corrected for its size, and set against HSE06's band edges", "program": "VASP 6.6.1, with our DFT code for the band edges and the permittivity, and pydefect 0.10.1 for the correction", "known_error": "Twenty-four acceptors' levels were 0.26 eV from measured ones on average, and mostly too deep; formation energies were 0.5 eV off for Schottky and Frenkel pairs, nearly all in halides, and a like calculation of neutral oxygen vacancies was 0.8 eV off."}, "notes": ["Charges from +1 to −1 were calculated, in a supercell of 48 atoms whose images lie 10.9 Å apart. There, at one mean-value k-point, away from Γ, VASP relaxed eight defect structures with PBEsol, and then, with r²SCAN+rVV10, the best at each charge that the defect held. A relaxation stops, often at its first step in the second functional, once it is predicted to gain under 4 meV more in the first or 8 meV in the second, and that gain is counted. One that runs out of steps may have up to 50 meV left. The size correction (after Kumagai and Oba) uses a static permittivity of 9.1 to 9.3 by axis.", "Only the nearest neighbours are listed, so longer bonds may be left out.", "The remaining notes are on the crystal's structure and ground state.", "r²SCAN+rVV10 puts Cu's and Ag's filled d levels too high, so such a compound's gap is typically 0.6 to 1.1 eV too narrow, and can close."], "values": {"host_band_gap_eV": 1.76, "stable_charges": [0, -1], "transition_levels": [{"charges": "0/-1", "above_valence_band_eV": 0.1, "below_conduction_band_eV": 1.66, "kind": "shallow acceptor"}], "formation_energy_with_fermi_level_at_valence_band_top_eV": {"+1": 1.78, "0": 1.4, "-1": 1.5}, "formation_energy_with_fermi_level_in_mid_gap_eV": 0.62, "growth_for_these_energies": {"favours_the_defect": "most", "chemical_potentials_from_elements_at_0_K_eV": {"Mg": -3.32, "In": -1.96}, "in_equilibrium_with": ["solid Ag₂S from the Materials Project", "solid CdS from the Materials Project", "solid AgS₂ (structure by analogy)", "solid MgS from the Materials Project"]}}, "structure": {"cell": {"a": 5.864, "c": 11.463}, "sites": [["Ag", "2a", 0, 0, 0], ["Cd", "4d", 0, 0.5, 0.25], ["In", "2b", 0, 0, 0.5], ["S", "8i", 0.2444, 0.2444, 0.377]], "relaxed_in": "r²SCAN+rVV10", "starting_structure": "a calculated one from the Alexandria database"}, "ground_state": {"method": "r²SCAN+rVV10", "program": "our DFT code", "energy_above_hull_meV_per_atom": 5, "magnetic_order": "none"}, "notes_on_the_results": {"notes": ["Aligned by the mean electrostatic potential, HSE06's valence-band top lies 0.43 eV below r²SCAN+rVV10's, and its conduction-band bottom 0.25 eV above r²SCAN+rVV10's, whose gap is 1.07 eV with the supercell's settings. Unless it is said below, a deep level stays put while those edges move, so its depth changes by that edge's shift.", "The level (0/−1) is shallow: no deeper state of its hole was found by a search that began in PBEsol, and a hydrogen-like model with a calculated band mass of 0.61 free-electron masses binds it by roughly 0.099 eV. No positive state was found to be stable in the gap (though the crossing (+1/−1) lies only 0.14 eV inside the valence band).", "At a charge of −1, it has 4 S at 2.41 Å, where In had 4 S at 2.47 Å.", "At a charge of +1 it or the atoms near it can rearrange, but the best such structure that was found misses being stable by 0.37 eV where it comes nearest: it has 4 S at 2.34 to 2.46 Å, where In had 4 S at 2.47 Å, and lies 0.5 Å off the site, and 2 S atoms have moved 1.0 Å off their sites.", "These energies put the crystal 5 meV per atom above its competing phases of other formulas, which is within the functional's error, so it is taken as level with them, which narrows the chemical potentials' range or fixes them.", "With the Fermi level less than 0.26 eV below the conduction-band bottom its energy is below zero, so it would form until it had pushed the Fermi level back."]}, "run_times": {"this_property": ["Our DFT code, r²SCAN single point, 2 runs (8 atoms): 9 s (75 k-points) and 10 s (200 k-points) on 4 vCPUs (AMD EPYC).", "Our DFT code, r²SCAN single point with band energies, 3 runs (8 atoms): from 7 s (75 k-points, bands at 3 k-points) to 15 s (75 k-points, bands at 49 k-points) on 4 vCPUs (AMD EPYC), summing to 32 s.", "Our DFT code, HSE06 single point (8 atoms, 75 k-points): 25 s on 16 vCPUs (AMD EPYC).", "Our DFT code, r²SCAN DFPT Γ-point phonons, permittivity and Born charges with their ground state (8 atoms, 147 k-points, 8×8×8 k-mesh for the density and further k-points of its own for the field's response): 71 s on 16 vCPUs (AMD EPYC).", "pydefect, finite-size charge corrections, 7 runs: 2 to 3 s each on 4 vCPUs, summing to 19 s.", "Its runs, timed or not, include those on the perfect crystal, and any on an element, but not those behind its hull of competing phases."]}}